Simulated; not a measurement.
{"formula": "C12H12Cl2GaN", "space_group": "P2_1", "property": "refractive index and optical absorption", "method": {"name": "r²SCAN+rVV10 by independent particles, moved to HSE06's gap, without excitons, local fields, phonons or spin–orbit coupling", "program": "dft", "known_error": "In our tests on three crystals of molecules or rare-gas atoms the refractive index was 6 to 9% too high, partly because their relaxed cells are denser than the measured ones."}, "notes": ["Local fields, which are strong in a molecule or a molecular ion, would lower the index most along its bonds, and can halve the birefringence.", "The onsets rest on HSE06's gap, which is too narrow in such crystals, and leave out excitons, which lower a real edge and so take back much of that error, or reverse it. In our two tests, that gap lay 0.3 and 0.4 eV above the measured edge of absorption.", "Coordinates of k are in the reciprocal axes of the conventional cell.", "The remaining notes are on the crystal's structure and ground state.", "In a crystal of molecules, the gap in r²SCAN+rVV10 was typically 35 to 45% narrower than by G₀W₀ in our tests."], "values": {"refractive_index_at_long_wavelengths": 1.8, "electronic_permittivity": 3.23, "refractive_index_at_589_nm": 1.85, "refractive_index_at_589_nm_by_polarisation": {"along b": 1.81, "at 4° from a": 1.83, "nearly perpendicular to the ab plane": 1.92}, "birefringence_at_long_wavelengths": 0.097, "birefringence_at_589_nm": 0.112, "abbe_number": 18, "onset_of_direct_absorption_at_1_per_μm_eV": 3.94, "onset_above_band_gap_eV": 0.02, "onset_of_direct_absorption_at_10_per_μm_eV": 3.96, "direct_absorption_at_589_nm_per_μm": 0, "efficiency_of_an_ideal_solar_cell_0.5_μm_thick_by_direct_absorption_percent": 0.0}, "structure": {"cell": {"a": 6.279, "b": 10.687, "c": 9.519, "beta": 105.9}, "sites": [["N", "2a", 0.1139, -0.0012, 0.2641], ["H", "2a", 0.0882, 0.4963, 0.5919], ["H", "2a", 0.133, 0.8006, 0.2484], ["H", "2a", 0.1494, 0.4171, 0.2305], ["H", "2a", 0.1555, 0.3863, 0.9755], ["H", "2a", 0.1196, 0.0609, 0.7083], ["H", "2a", 0.1959, 0.5831, 0.7549], ["H", "2a", 0.2013, 0.416, 0.7587], ["H", "2a", 0.2414, 0.8633, 0.4271], ["H", "2a", 0.3933, 0.8802, 0.2962], ["H", "2a", 0.3302, 0.8395, 1.0102], ["H", "2a", 0.3671, 0.8279, 0.7601], ["H", "2a", 0.4327, 0.2098, 0.7917], ["Ga", "2a", 0.3132, 0.1449, 0.3715], ["C", "2a", 0.0361, 0.4702, 0.1453], ["C", "2a", 0.0409, 0.4533, -0.0005], ["C", "2a", 0.1079, 0.4985, 0.709], ["C", "2a", 0.1013, 0.0201, 0.1098], ["C", "2a", 0.1135, 0.05, 0.8205], ["C", "2a", 0.2278, 0.8774, 0.3118], ["C", "2a", 0.2501, 0.1087, 0.0786], ["C", "2a", 0.2605, 0.1206, 0.9311], ["C", "2a", 0.384, 0.1846, 0.191], ["C", "2a", 0.4185, 0.204, 0.9026], ["C", "2a", 0.4501, 0.7755, 0.9872], ["C", "2a", 0.4703, 0.7678, 0.8432], ["Cl", "2a", 0.0947, 0.2612, 0.4594], ["Cl", "2a", 0.4439, 0.5666, 0.4404]], "relaxed_in": "r²SCAN+rVV10", "starting_structure": "a measured one from the Crystallography Open Database"}, "ground_state": {"method": "r²SCAN+rVV10", "program": "dft", "energy_above_hull_meV_per_atom": 158, "magnetic_order": "none"}, "notes_on_the_results": {"notes": ["Every transition is moved up by 0.68 eV, which makes the least direct gap 3.94 eV, as in HSE06. The band gap in HSE06 is 3.92 eV, and without phonons nothing is absorbed between the two.", "The transition across r²SCAN+rVV10's least direct gap, at a point near k = (0, 0, 0.22), is weak: its Kane energy 2|p|²/m is 0.59 eV, as a mean over polarisations. That is summed over the 2 transitions within about 0.03 eV of the lowest. The first transition at that point whose mean Kane energy is 1 eV or more lies 0.61 eV higher. But absorption is strong just above that gap, so the transition across the least direct gap doesn't describe the edge.", "Some polarisation reaches 1 per μm at 3.94 eV, and at 4.80 eV all of them do, a spread of 0.85 eV. The first polarisation lies at 4° from c and the last at 9° from c, 5° apart. In between, the strongest absorption falls back to 0.60 per μm, at 4.49 eV.", "Up to 11 eV, the mean ε₂, smoothed by 0.1 eV, has 5 peaks, of which the lowest in energy and the most prominent are 2.1 at 4.1 eV, 8.4 at 5.0 eV, 3.0 at 5.8 eV and 2.6 at 7.4 eV.", "The remaining notes are on the crystal's structure and ground state.", "Its volume ends 6% smaller than in the measured structure from which it began. The calculation leaves out thermal and zero-point expansion."]}, "run_times": {"this_property": ["HSE06 single point with band energies (56 atoms, 12 k-points, bands at 8 k-points): 44 s on 16 vCPUs (AMD EPYC).", "r²SCAN+rVV10 single point with independent-particle optics (56 atoms, 36 k-points, 235 bands, k·p interpolation between the k-points): 71 s on 16 vCPUs (Intel Xeon).", "r²SCAN+rVV10 single point with independent-particle optics (56 atoms, 36 k-points, 1 k-point for the optics, 81 empty bands): 50 s on 16 vCPUs (Intel Xeon).", "Together these used 44 vCPU-minutes."]}}